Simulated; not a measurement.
{"formula": "C8H14Cl4CuN4S2", "space_group": "P-1", "property": "refractive index and optical absorption", "method": {"name": "r²SCAN+rVV10 by independent particles, moved to HSE06's gap, without excitons, local fields, phonons or spin–orbit coupling", "program": "dft", "known_error": "We have no test on magnets, and in our tests on 54 other crystals with direct gaps over 1.2 eV, it missed the refractive index measured below the gap by 3% on average."}, "notes": ["The onsets share the error of HSE06's gap. In our tests on 44 magnetic insulators of 3d metals, HSE06 missed the measured gap, mostly an edge of absorption, by 0.7 eV on average, and was usually too wide.", "The remaining notes are on the crystal's structure and ground state.", "r²SCAN binds monovalent Cu in halides too weakly against divalent Cu and the metal, by 0.3 to 0.5 eV for each Cu atom in our tests against measurement. So it makes the real CuCl, CuBr and CuI unstable, and halides with less Cu too stable.", "Without a U, the gap in r²SCAN+rVV10 of a compound with moments on an open d shell can be several times too narrow.", "r²SCAN+rVV10 can choose the wrong magnetic order, or give one to a crystal that really has none."], "caution": "Some of these results are doubtful; see the notes after them.", "values": {"refractive_index_at_long_wavelengths": 1.76, "electronic_permittivity": 3.11, "refractive_index_at_589_nm": 1.82, "refractive_index_at_589_nm_by_polarisation": {"at 60° from b": 1.71, "at 22° from a": 1.87, "at 34° from b": 1.87}, "birefringence_at_long_wavelengths": 0.135, "birefringence_at_589_nm": 0.158, "abbe_number": null, "onset_of_direct_absorption_at_1_per_μm_eV": 2.04, "onset_above_band_gap_eV": 0.1, "onset_of_direct_absorption_at_10_per_μm_eV": 5.02, "direct_absorption_at_589_nm_per_μm": 1.5, "efficiency_of_an_ideal_solar_cell_0.5_μm_thick_by_direct_absorption_percent": 14.8}, "structure": {"cell": {"a": 7.681, "b": 8.405, "c": 13.456, "alpha": 105.26, "beta": 100.24, "gamma": 102.46}, "sites": [["Cu", "2i", 0.0396, 0.0675, 0.2405], ["C", "2i", 0.1607, 0.722, 0.5383], ["C", "2i", 0.2337, 0.4015, 0.0148], ["C", "2i", 0.2912, 0.6799, 0.9815], ["C", "2i", 0.3054, 0.5531, 0.9005], ["C", "2i", 0.3468, 0.562, 0.7982], ["C", "2i", 0.3382, 0.7398, 0.5078], ["C", "2i", 0.4771, 0.1911, 0.6007], ["C", "2i", 0.492, 0.7068, 0.5524], ["N", "2i", 0.196, 0.2664, 0.0479], ["N", "2i", 0.2741, 0.3973, 0.9216], ["N", "2i", 0.3587, 0.7976, 0.4216], ["N", "2i", 0.4313, 0.1389, 0.6792], ["H", "2i", 0.1217, 0.8422, 0.5523], ["H", "2i", 0.051, 0.6245, 0.4743], ["H", "2i", 0.1776, 0.2815, 0.1226], ["H", "2i", 0.1696, 0.6854, 0.6104], ["H", "2i", 0.2122, 0.1537, 0.0053], ["H", "2i", 0.2251, 0.4917, 0.7326], ["H", "2i", 0.2741, 0.2841, 0.8699], ["H", "2i", 0.2521, 0.8249, 0.3773], ["H", "2i", 0.3073, 0.8127, 0.987], ["H", "2i", 0.3002, 0.124, 0.6871], ["H", "2i", 0.4585, 0.5046, 0.7834], ["H", "2i", 0.3868, 0.6953, 0.8], ["H", "2i", 0.4807, 0.3352, 0.3788], ["H", "2i", 0.4843, 0.9124, 0.2788], ["S", "2i", 0.2361, 0.6064, 0.0845], ["S", "2i", 0.3353, 0.2538, 0.513], ["Cl", "2i", 0.0135, 0.1393, 0.6803], ["Cl", "2i", 0.1272, 0.3548, 0.2843], ["Cl", "2i", 0.2562, 0.9875, 0.8462], ["Cl", "2i", 0.2899, 0.0179, 0.1906]], "relaxed_in": "r²SCAN+rVV10", "starting_structure": "a measured one from the Crystallography Open Database"}, "ground_state": {"method": "r²SCAN+rVV10", "program": "dft", "energy_above_hull_meV_per_atom": 198, "magnetic_order": "ferromagnetic", "kind_of_order_is_decided_in_this_method": false}, "notes_on_the_results": {"notes": ["Every transition is moved up by 1.31 eV, which makes the least direct gap 2.01 eV, as in HSE06. The band gap in HSE06 is 1.95 eV, and without a phonon or the flip of a spin nothing is absorbed between the two.", "The transition across r²SCAN+rVV10's least direct gap, at Γ, is forbidden or nearly so: its Kane energy 2|p|²/m is under 0.01 eV. The first transition at that point whose mean Kane energy is 1 eV or more lies 3.04 eV higher.", "Some polarisation reaches 1 per μm at 2.01 eV, and each has done so by 2.66 eV. But they don't all reach it at once until 4.98 eV.", "Up to 9 eV, the mean ε₂, smoothed by 0.1 eV, has 6 peaks, of which the lowest in energy and the most prominent are 0.35 at 2.5 eV, 0.42 at 3.7 eV, 2.7 at 5.4 eV and 2.6 at 6.5 eV.", "Light of 589 nm lies above the direct gap, so the index there is the real part of a complex one, which we haven't tested and which can change fast with the wavelength. The mean index doesn't rise from 656 nm to 486, where it is 1.82 and 1.74, so it has no Abbe number.", "Sunlight (AM1.5G) offers 15.8 mA/cm² above the band gap of 1.95 eV, of which a film 500 nm thick on a mirror, with no reflection at its front, absorbs 9.8 by direct transitions. With only the radiative loss of a perfect absorber with that gap, a film's efficiency would be 14.8%. That is as uncertain as the absorption near the edge.", "The shift exceeds the gap that it corrects, so the strength of the absorption near the edge is uncertain. Where that absorption is strong, the index is uncertain too, even at long wavelengths. In a magnet one shift for all transitions is crude, and those within an ion's own shell, which colour many such crystals, are missing. Local fields, which are strong in a molecule or a molecular ion, would lower the index most along its bonds, and can halve the birefringence.", "The remaining notes are on the crystal's structure and ground state.", "The magnetic order is undecided, since the lowest states are too close to rank with confidence.", "The gap depends on the order: in r²SCAN+rVV10 and on the same k-points, another state, with opposed spins and no net moment, has a gap that is 0.08 eV wider."]}, "run_times": {"this_property": ["HSE06 single point with band energies (66 atoms, 12 k-points, bands at 6 k-points, spin-polarised): 2.0 min on 32 vCPUs (Intel Xeon).", "r²SCAN+rVV10 single point with independent-particle optics (66 atoms, 64 k-points, 304 bands, k·p interpolation between the k-points, spin-polarised): 6.3 min on 16 vCPUs (Intel Xeon).", "r²SCAN+rVV10 single point with independent-particle optics (66 atoms, 64 k-points, 1 k-point for the optics, 81 empty bands, spin-polarised): 6.1 min on 16 vCPUs (Intel Xeon).", "Together these used 4.4 vCPU-hours."]}}